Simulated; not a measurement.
{"property": "core-level binding energies and their shifts (XPS)", "surface": "bare anatase TiO₂(101)", "species": "HfI4 (hafnium tetraiodide), adsorbed whole. Its Hf is bonded to 2 O of the surface; 3 of its I are each bonded to 1 Ti of the surface.", "structure_from": "r²SCAN+rVV10 in our DFT code relaxed it, after a search with a learned potential. It's the lowest structure found in which the adsorbate stays whole, and its reactions, which may lead lower, weren't searched for. In that functional it lies at -2.52 eV from the clean slab and the free adsorbate.", "series": ["Core levels after adsorption of compounds of Hf on bare anatase TiO₂(101), changing the ligands", "Core levels after adsorption of the compounds MI4 on bare anatase TiO₂(101), changing the central atom M", "Core levels after adsorption of HfI4 on bare oxides, changing the oxide"], "slab": "The slab was cut from the bulk crystal, with 4 corrugated layers, of which the lowest is held. Its back is bare and relaxed. Here its cell has 96 O, 48 Ti, Hf and 4 I in all, on 1.16 nm², which makes 0.86 of the added species per nm².", "definition": "A binding energy is the energy that takes one electron out of that atom's core shell, with the other electrons relaxed and the nuclei held, as in the main line of an X-ray photoelectron spectrum (XPS). It counts from the clean face's vacuum level, with the substrate's own lines held where they are on the clean face, as spectra are aligned in practice. A measured spectrum counts from the sample's Fermi level, and so lies several eV lower, so it's the distances between the lines here, the substrate's included, that compare with one. A shift is this line less the other, so that a positive one is a higher binding energy. Its initial-state part is the change in the depth of the shell's Kohn–Sham level without a hole, and its final-state part is the rest, which is negative where the hole is better screened. Satellites, multiplets and vibrations are left out.", "method": "Plane-wave PAW DFT in VASP 6.6.1, in r²SCAN, HSE06 and PBEsol, all on that one structure, with a cutoff of 450 eV, real-space projectors, Gaussian smearing of 0.05 eV, the Γ point, and the Coulomb kernel cut off across the vacuum. The PAW files are O, Ti_sv, Hf_sv_GW and I. Each energy is the difference of two self-consistent total energies, with and without the hole (ΔSCF). The hole is spherical and has no spin, and the rest of the core is frozen. The runs have no spin. The electron leaves the slab. Our own classical correction turns the thin slab, with a hole in every cell, into a thick solid with one hole. It treats the hole as a charge in a layered dielectric (after Komsa and Pasquarello, Phys. Rev. Lett. 110, 095505, 2013), whose permittivity is the slab's own answer to a field in r²SCAN. With a hole the bands' fillings are held, with few or no empty bands, so VASP's warnings of too few bands and of their order are expected. The energy is minimised until a step gains under 3 meV, or for at most 16 steps (twice, if those still gain over 30), in PBEsol from the ground state's orbitals, and then in each other functional from the last one's. That aims at the state which grows out of the ground state, though where the hole pulls an empty level down, electrons can drift into it. Charges are Bader's, from critic2, and count the hole's own. They're only a rough guide to a shift, since a hole makes its atom's basin swell, and the border between two atoms of one element moves easily. So a species' gain of Bader electrons overstates what the hole draws from the slab, most of all where its atom is bonded to the surface. A bond here is a distance within about 0.4 Å of the sum of two covalent radii.", "scale": "The calculation gives only differences, so each functional is made to match one measured line of each element, which no shift depends on: Hf 4f7/2 at 14.2 eV from the Fermi level in hafnium (as given by the X-Ray Data Booklet), with HSE06 made to match r²SCAN on HfCl4 gas instead; I 3d5/2 at 627.56 eV in HI gas (as given by Beach, 1985); Ti 2p3/2 at 453.8 eV from the Fermi level in titanium (as given by the X-Ray Data Booklet), with HSE06 made to match r²SCAN on TiCl4 gas instead; O 1s at 539.9 eV in H2O gas (as given by Ozaki et al., 2016). ", "known_errors": "Our lab check was on OH, water and small molecules on oxides, half of them on TiO₂. r²SCAN missed 14 measured shifts between two lines of one element in one sample by 0.30 eV on average, or 11% of their mean size (HSE06 by 0.31 eV and PBEsol by 0.29 eV), and by 1.1 at most, and had the right sign in 14 of the 14 of 0.2 eV or more. It missed 4 distances between lines of unlike elements by 0.34 eV on average, or 0.16% (HSE06 by 0.26 eV and PBEsol by 0.53 eV), and by 0.5 at most. That met our own marks. It had no case like this one, with such a species on this sort of substrate, so these values' errors may be larger. A transition metal's own line in a compound is less sure: r²SCAN missed 6 measured shifts of Ti, Cr, Fe and Co between gases by 0.45 eV on average, or 18% (HSE06 by 0.30 eV). The scale of Hf and Ti is set in a metallic crystal, and carries over to other materials less well. On such scales r²SCAN's binding energies of gases were off from measurements by -0.1 to +0.1 eV for Sn, -1.2 to -0.3 eV for Ti, -1.1 to -0.3 eV for Cr, +0.3 to +0.4 eV for Fe and +0.2 to +0.9 eV for Co (at most 0.3%), and no other element was tested. A distance between such a line and another element's has that error too, and shifts between like compounds should be surer. On the molecules by which we chose the PAW files, r²SCAN's shifts differed on average from those of all-electron PySCF, whose whole core relaxes, by 0.04 eV for Hf (2%; 3 molecules; 0.25 eV in the final-state part alone), 0.05 eV for I (1%; 3 molecules; 0.32 eV in the final-state part alone), 0.09 eV for Ti (3%; 3 molecules; 0.10 eV in the final-state part alone) and 0.03 eV for O (2%; 8 molecules; 0.05 eV in the final-state part alone). In tests on a few insulators and semiconductors, a line moved by 0.03 eV on average and 0.16 at most with the holes twice as far apart, at the same coverage (21 holes, in PBEsol); by 0.03 eV on average and 0.10 at most with a thicker slab (9 holes, in PBEsol); by 0.01 eV on average and 0.08 at most with a finer k-mesh (15 holes, in PBEsol); by 0.03 eV on average and 0.13 at most with a cutoff of 600 eV and exact projectors (9 holes, in r²SCAN). Between our thin slabs of one compound, the distance of the substrate's own lines from each other varies by up to about 0.4 eV (0.7 in SrTiO₃). No shift of a surface species from a free molecule was checked against measurements, and such a one also has the error of the face's vacuum level. The lines are for this coverage, and include the field of the species in the other cells. In three PBEsol tests outside metals, a quarter of the coverage moved a line by 0.14 to 0.37 eV, or 14 to 27% of the species' change to the vacuum level. A line also depends on its structure: bonds 0.02 Å shorter moved one molecule's Hf 4f by 0.22 eV.", "substrate": {"about": "Its own lines are of a hole on one atom near the clean slab's middle, which is only 6 Å under its outermost atoms, moved by their initial-state shifts to the mean of that element's atoms there.", "binding_energy_eV": {"Ti 2p3/2": {"r²SCAN": 463.4, "HSE06": 463.7, "PBEsol": 462.98}, "O 1s": {"r²SCAN": 535.58, "HSE06": 535.64, "PBEsol": 535.67}}, "electronic_permittivity_in_the_slab's_middle_in_r²SCAN": 5.4, "change_of_the_vacuum_level_from_the_clean_face's_in_r²SCAN_eV": 0.8}, "lines": [{"line": "Hf 4f7/2", "atom": "Hf1", "which_is": "Hf in HfI4, bonded to 4 I, and to 2 O of the surface", "atoms_like_it_with_itself": 1, "bond_lengths_ang": {"I": [2.8, 2.89, 2.94, 2.94], "surface O": [2.07, 2.07]}, "height_over_the_clean_face's_outermost_heavy_atom_ang": 1.5, "binding_energy_eV": {"r²SCAN": 22.03, "HSE06": 22.05, "PBEsol": 21.68}, "shifts": [{"from": "free HfI4's Hf bonded to 4 I", "eV": {"r²SCAN": -1.27, "HSE06": -1.28, "PBEsol": -1.27}, "initial-state_part_in_r²SCAN_eV": -0.22, "final-state_part_in_r²SCAN_eV": -1.05}], "in_r²SCAN": {"bader_charge_without_and_with_the_hole_e": [2.28, 2.12], "species'_gain_of_bader_electrons_with_the_hole": 0.4, "correction_for_the_hole's_images_already_included_eV": 3.57}}, {"line": "I 3d5/2", "atom": "I2", "which_is": "I in HfI4, bonded to Hf, and to Ti of the surface", "atoms_like_it_with_itself": 3, "bond_lengths_ang": {"Hf": [2.94], "surface Ti": [2.82]}, "height_over_the_clean_face's_outermost_heavy_atom_ang": 2.0, "binding_energy_eV": {"r²SCAN": 624.39, "HSE06": 624.44, "PBEsol": 624.48}, "shifts": [{"from": "free HfI4's I bonded to Hf", "eV": {"r²SCAN": -1.9, "HSE06": -1.9, "PBEsol": -1.84}, "initial-state_part_in_r²SCAN_eV": -0.53, "final-state_part_in_r²SCAN_eV": -1.37}], "in_r²SCAN": {"bader_charge_without_and_with_the_hole_e": [-0.46, 0.11], "species'_gain_of_bader_electrons_with_the_hole": 0.3, "correction_for_the_hole's_images_already_included_eV": 3.51}}, {"line": "I 3d5/2", "atom": "I3", "which_is": "I in HfI4, bonded to Hf", "atoms_like_it_with_itself": 1, "bond_lengths_ang": {"Hf": [2.8]}, "height_over_the_clean_face's_outermost_heavy_atom_ang": 4.3, "binding_energy_eV": {"r²SCAN": 623.68, "HSE06": 623.7, "PBEsol": 623.82}, "shifts": [{"from": "free HfI4's I bonded to Hf", "eV": {"r²SCAN": -2.62, "HSE06": -2.64, "PBEsol": -2.5}, "initial-state_part_in_r²SCAN_eV": -1.36, "final-state_part_in_r²SCAN_eV": -1.26}], "in_r²SCAN": {"bader_charge_without_and_with_the_hole_e": [-0.53, 0.11], "species'_gain_of_bader_electrons_with_the_hole": 0.31, "correction_for_the_hole's_images_already_included_eV": 3.76}}, {"line": "Ti 2p3/2", "atom": "Ti4", "which_is": "surface Ti bonded to 5 O, and to I of the species", "atoms_like_it_with_itself": 3, "bond_lengths_ang": {"O": [1.85, 1.93, 1.93, 1.96, 2.03], "species I": [2.82]}, "height_over_the_clean_face's_outermost_heavy_atom_ang": -0.8, "doubt": "Its energy was slow to settle, probably as electrons drifted into a level that the hole pulls down. So every functional's value may include some or all of that transfer, and a measured line may be split, or lie higher. ", "binding_energy_eV": {"r²SCAN": 462.93, "HSE06": 463.19, "PBEsol": 462.63}, "shifts": [{"from": "the substrate's own line", "eV": {"r²SCAN": -0.47, "HSE06": -0.51, "PBEsol": -0.35}, "initial-state_part_in_r²SCAN_eV": -0.09, "final-state_part_in_r²SCAN_eV": -0.38}], "in_r²SCAN": {"bader_charge_without_and_with_the_hole_e": [2.23, 1.96], "range_of_the_like_atoms'_initial-state_shifts_from_this_one_eV": [-0.23, 0.0], "correction_for_the_hole's_images_already_included_eV": 3.47}}, {"line": "O 1s", "atom": "O5", "which_is": "surface O bonded to 2 Ti, and to Hf of the species", "atoms_like_it_with_itself": 2, "bond_lengths_ang": {"Ti": [1.94, 2.03], "species Hf": [2.07]}, "height_over_the_clean_face's_outermost_heavy_atom_ang": 0.1, "binding_energy_eV": {"r²SCAN": 535.7, "HSE06": 535.76, "PBEsol": 535.8}, "shifts": [{"from": "the substrate's own line", "eV": {"r²SCAN": 0.12, "HSE06": 0.11, "PBEsol": 0.13}, "initial-state_part_in_r²SCAN_eV": 0.04, "final-state_part_in_r²SCAN_eV": 0.08}], "in_r²SCAN": {"bader_charge_without_and_with_the_hole_e": [-1.22, -0.78], "correction_for_the_hole's_images_already_included_eV": 3.39}}], "agreement_of_the_functionals": {"shifts_whose_sign_they_agree_on": 5, "shifts_whose_sign_they_disagree_on": 0, "their_mean_span": "0.08 eV, or 6% of the shifts' mean size"}, "clean_face's_top_atoms'_binding_energies_in_r²SCAN_eV": ["O bonded to 2 Ti, 0.0 Å deep: 535.58", "Ti bonded to 5 O, 0.9 Å deep: 463.26", "O bonded to 3 Ti, 0.6 Å deep: 535.92", "Ti bonded to 6 O, 1.4 Å deep: 463.46", "O bonded to 3 Ti, 1.4 Å deep: 535.66", "O bonded to 3 Ti, 2.4 Å deep: 536.18"], "structure": {"about": "In Å, with z along the outward normal. The atoms with lines are numbered, and the rest of the species and the slab's nearest atoms follow.", "cell_ang": [[11.325, 0.0, 0.0], [0.0, 10.247, 0.0], [0.0, 0.0, 28.0]], "atoms": ["Hf1 0.00 0.00 0.00", "I2 -1.97 -2.13 0.49", "I3 0.00 0.14 2.80", "Ti4 -1.92 -1.43 -2.24", "O5 -1.49 0.36 -1.39", "I 0.00 2.85 0.47", "I 1.97 -2.13 0.49", "O -1.99 -0.34 -3.73", "O -1.90 -3.23 -2.93", "O -3.81 -1.84 -2.19", "Ti -1.86 1.49 -2.93", "O 0.00 -1.79 -2.18", "O 1.49 0.36 -1.39", "O 0.00 1.94 -2.99", "Ti 1.92 -1.44 -2.24", "Ti 0.00 3.82 -2.21", "Ti -3.80 -3.70 -2.93", "O -3.76 1.79 -2.78", "Ti 0.00 -3.67 -2.93", "O -1.91 3.33 -2.20", "O 3.81 -1.84 -2.19", "O 0.00 -4.74 -1.48", "O 1.91 3.33 -2.20"]}, "run_times": ["the ground state of a slab in VASP, in PBEsol and then r²SCAN and then HSE06, with its answer to a field (149 atoms): 6,211 s on 16 vCPUs (Intel Xeon).", "a core hole of a slab in VASP, in PBEsol and then r²SCAN and then HSE06, 5 runs (149 atoms): 3,488 to 4,846 s each on 16 vCPUs (AMD EPYC, Intel Xeon)."]}